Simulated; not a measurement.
{"formula": "Cs2S", "space_group": "P6_3/mmc", "property": "effective masses", "method": {"name": "r²SCAN+rVV10 without spin–orbit coupling or phonons, as the bare bands' conductivity masses, averaged over each edge's carriers at 300 K", "program": "The DFT code and BoltzTraP2 26.3.1", "known_error": "In our tests against HSE06 with spin–orbit coupling, r²SCAN's mean masses were 8% off for the electrons of 12 semiconductors and 13% off for the holes of nine, which were mostly too light."}, "notes": ["A carrier's mass is the harmonic mean over directions.", "The distance to the next band is the least at one k-point, among the states within 0.1 eV of the edge.", "The remaining notes are on the crystal's structure and ground state.", "A real form can lie above another if it is made at high pressure or temperature. DFT can also misrank two forms, as r²SCAN puts rutile above anatase, and hcp Co above bcc.", "The gap in r²SCAN+rVV10 is typically 20 to 30% too narrow, by our tests."], "values": {"electron_mass_mₑ": 0.46, "electron_masses_by_direction_mₑ": {"in the ab plane": 0.74, "along c": 0.26}, "electron_density_of_states_mass_mₑ": 0.49, "effective_density_of_conduction_states_at_300_K_per_cm3": 8.7e+18, "conduction_bottom_at": "Γ", "distance_to_the_next_conduction_band_eV": 0.46, "hole_mass_mₑ": 1.3, "hole_masses_by_direction_mₑ": {"in the ab plane": 0.93, "along c": 4.2}, "hole_density_of_states_mass_mₑ": 2.2, "effective_density_of_valence_states_at_300_K_per_cm3": 7.9e+19, "valence_top_at": "K", "distance_to_the_next_valence_band_eV": 0.08}, "structure": {"cell": {"a": 5.787, "c": 7.624}, "sites": [["Cs", "2a", 0, 0, 0], ["Cs", "2c", "1/3", "2/3", 0.25], ["S", "2d", "1/3", "2/3", 0.75]], "relaxed_in": "r²SCAN+rVV10", "starting_structure": "a calculated one from the Materials Project"}, "ground_state": {"method": "r²SCAN+rVV10", "program": "dft", "energy_above_hull_meV_per_atom": 34, "magnetic_order": "none"}, "notes_on_the_results": {"notes": ["The remaining notes are on the crystal's structure and ground state.", "The crystal lies 34 meV per atom above another structure of this formula, a measured one (COD 1525329) in space group Pnma."]}, "run_times": {"this_property": ["r²SCAN+rVV10 single point with band energies, 2 runs (6 atoms, 48 k-points): 7 s (bands at 10 k-points) and 9 s (bands at 32 k-points) on 4 vCPUs (AMD EPYC).", "r²SCAN+rVV10 single point with band energies, 4 runs (6 atoms, 48 k-points): from 5 s (bands at 127 k-points) to 9 s (bands at 320 k-points) on 16 vCPUs (AMD EPYC), summing to 29 s.", "BoltzTraP2, band interpolation and Boltzmann transport (6 atoms, 6 bands, 267 irreducible k-points): 17 s on 4 vCPUs (AMD EPYC).", "Together these used 9.9 vCPU-minutes."]}}